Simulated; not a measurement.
{"formula": "Ag8SeS2", "space_group": "C2/m", "property": "optical response and colour of a metal", "method": {"name": "r²SCAN", "program": "dft", "known_error": "In our tests on 21 metals, its reflectance near 633 nm missed the measured one by 4 percentage points in the median, but by 19 to 28 in copper, TiN and AuAl₂, and in an earlier test by 38 in VN."}, "notes": ["The spectrum is that of independent particles, without local fields or spin–orbit coupling. The free electrons' damping isn't calculated, but taken as 0.1 eV. The transitions between bands are smeared by 0.1 eV, and their lifetimes, which would smooth peaks and dips, are left out.", "A reflectance is a flat surface's at normal incidence, and the colour is that of its mirror reflection in daylight. They and ε are means over polarisations. The film is free-standing and has that mean ε, and the sunlight is AM1.5G. The sphere is far smaller than the wavelength, and a value for a range is a mean over photon energy. The dip is the lowest clear local minimum from 390 to 750 nm, and its place is only rough.", "r²SCAN puts the filled d bands of Ag too high, so any transitions from them begin too low, in a true metal by some tenths of an eV.", "The lowest plasmon is taken as the first energy at which ε₁ rises through zero with an ε₂ under 2, or under 5 if that zero is sharp."], "caution": "The crystal's structure or ground state is in some doubt; see the notes after the results.", "values": {"unscreened_plasma_energy_of_free_electrons_eV": 2.42, "least_unscreened_plasma_energy_over_polarisations_eV": 1.53, "polarisation_of_plasmon_and_onset": "in the direction in which the crystal conducts best", "lowest_plasmon_eV": null, "interband_onset_eV": null, "reflectance_percent": {"450 nm": 33, "550 nm": 36, "633 nm": 38, "650 nm": 38}, "permittivity_at_633_nm": {"ε1": 6.2, "ε2": 11}, "dip_in_reflectance": {"wavelength_nm": 390, "reflectance_percent": 32}, "interband_ε2": {"0.5 eV": 6.9, "0.75 eV": 10, "1 eV": 15, "1.25 eV": 13, "1.5 eV": 13, "2 eV": 12, "3 eV": 8.2, "5 eV": 6.3}, "colour_CIELAB": {"L*": 67, "a*": 1, "b*": 4, "C*": 4}, "sunlight_absorbed_by_an_opaque_piece_percent": 60, "daylight_through_a_10_nm_film_percent": 40, "width_of_hyperbolic_range_eV": 0.1, "absorption_of_a_small_sphere_in_water_um2_per_um3": {"400 to 700 nm": 17, "700 to 1350 nm": 6.7}, "mean_interband_ε2_from_800_to_2500_nm": 12}, "structure": {"cell": {"a": 13.573, "b": 4.64, "c": 7.808, "beta": 117.97}, "sites": [["Ag", "4i", 0.1253, 0, 0.5698], ["Ag", "4i", 0.1926, 0, 0.9932], ["Ag", "4i", 0.3599, 0, 0.8391], ["Ag", "4i", 0.4272, 0, 0.2368], ["Se", "2a", 0, 0, 0], ["S", "4i", 0.3648, 0, 0.5175]], "relaxed_in": "r²SCAN", "starting_structure": "a calculated one from the Alexandria database"}, "ground_state": {"method": "r²SCAN", "program": "dft", "energy_above_hull_meV_per_atom": 85, "magnetic_order": "none"}, "notes_on_the_results": {"notes": ["The free electrons' plasma energy is 2.42 eV (3.1 along a, 2.4 along b and 1.5 perpendicular to the ab plane). The plasmon is given for light polarised in the direction in which the crystal conducts best. That polarisation's ε₁ first rises through zero at 0.61 eV, but with an ε₂ of 12 that is too damped to count as a plasmon. That polarisation has no plasmon up to 22 eV.", "Up to 8 eV, the mean ε₂ of the transitions between bands has local peaks of 15 at 1.0 eV and 9.2 at 4.0 eV. For light polarised in the direction in which the crystal conducts best, the ε₂ of the transitions between bands is already over 1 at 0.3 eV, the lowest energy that is looked at, so no onset is given.", "At 633 nm, depending on the polarisation, the reflectance runs from 36 to 42%, a contrast of 7 points by the unrounded values.", "The absorption of a small sphere of it in water has no strong, clear peak between 0.5 and 5 eV, but rises to 61 μm² per μm³ by 5 eV. The sphere's plasmon needs ε₁ near −3.5 and a small ε₂.", "From 0.39 eV to 0.49 eV the crystal is hyperbolic: ε₁ is negative for one polarisation and positive for another, and in both larger in size than ε₂. The loss matters least at 0.43 eV, where ε is −25 + 16i along a and 8.6 + 5.1i perpendicular to the ab plane. Its lower end is set by the positive ε₁, and just beyond it ε is 5.0 + 5.7i perpendicular to the ab plane. Its upper end is set by the negative ε₁, and just beyond it ε is −13 + 13i along a.", "The remaining notes are on the crystal's structure and ground state.", "Started from a learned potential's guess instead, DFT relaxes the crystal into another form, with space group C2/m and 18.98 Å³ per atom, which is 16 meV per atom lower, and which the energy above the hull doesn't count."]}, "run_times": {"this_property": ["r²SCAN single point with independent-particle optics (11 atoms, 288 k-points, 144-point k-mesh for the optics, 154 bands, k·p interpolation between the k-points): 52 s on 16 vCPUs (Intel Xeon)."]}}